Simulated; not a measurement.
{"formula": "CaCoGa2", "space_group": "R-3m", "property": "Bader charges", "method": {"name": "r²SCAN, with Bader's analysis of the density", "program": "our DFT code", "known_error": "In our tests on over 100 crystals, our DFT code's and VASP's mean charges of an element differed by 0.01 e in the median, and by about 0.3 e at most, in perchlorates, where our DFT code's match a calculation with all the electrons."}, "notes": ["A Bader charge is not an oxidation state: in a salt it's usually smaller, and in an alloy it also counts how the atoms share the space.", "Our own script averages the atoms' charges, and gives any maximum of the density on a bond between two like atoms of a non-metal or metalloid to those atoms.", "Electrons between the atoms, as in an electride, count as an atom's unless the density has a maximum there.", "The remaining notes are on the crystal's structure and ground state.", "r²SCAN puts the magnetic metals Cr, Fe and Co too low in energy beside many of their compounds, so one that has been made can seem unstable, most of all where that element is among its competing phases.", "A non-collinear magnetic order, of which none was calculated, may be lower."], "caution": "The crystal's structure or ground state is in some doubt; see the notes after the results.", "structure": {"cell": {"a": 4.08, "c": 15.737}, "sites": [["Ca", "3a", 0, 0, 0], ["Co", "3b", 0, 0, 0.5], ["Ga", "6c", 0, 0, 0.2031]], "relaxed_in": "r²SCAN", "starting_structure": "a calculated one from the Alexandria database"}, "values": {"mean_charges_e": {"Ca": 1.39, "Co": -0.66, "Ga": -0.36}, "mean_basin_volumes_Å3": {"Ca": 14.8, "Co": 19.0, "Ga": 20.9}}, "ground_state": {"method": "r²SCAN", "program": "our DFT code", "energy_above_hull_meV_per_atom": 145, "magnetic_order": "antiferromagnetic"}, "notes_on_the_results": {"notes": ["The remaining notes are on the crystal's structure and ground state.", "Another structure of this formula, one built by analogy with a form of CaNiGa₂, in space group Cmcm, lies 18 meV per atom below the crystal.", "Only some starts reach its moments, and DFT often gives such a metal moments that the real one lacks, so this one's may not be real."]}, "run_times": {"this_property": ["Our DFT code, r²SCAN single point with Bader charges (8 atoms, 2,000 k-points, spin-polarised): 60 s on 16 vCPUs (AMD EPYC)."]}}